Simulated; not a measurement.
{"formula": "Ag2AuF6", "space_group": "P2_1/c", "property": "Mössbauer parameters", "of": {"nucleus": "197Au"}, "method": {"name": "r²SCAN", "program": "dft", "known_error": "Those of linear gold(I) were 11 to 38% too small, and those of square-planar gold(III) up to 1.9 mm/s off, most of all where the measured one is near zero. These runs use the DFT code's usual PAW data, as the ground state did."}, "notes": ["The hyperfine field rests on the calculated magnetic order, leaves out its orbital and dipolar parts, which can be as large, and isn't given as a value. It has hardly been tested at this nucleus, and may be several times off.", "Spin–orbit coupling is left out, which can move the gradients at and beside Au. In our tests it moved some heavy elements' by next to nothing, and Bi's in Bi₂Se₃ by over half.", "The gradients are those of the magnetic state, whose order, uneven filling of the orbitals or slight distortion can give a site a gradient or an asymmetry that the structure's symmetry forbids.", "The remaining notes are on the crystal's structure and ground state.", "Without a U, r²SCAN can turn an insulating oxide or halide with moments into a metal.", "r²SCAN can give a metal moments that are too large, or that the real one lacks, and can choose the wrong order."], "caution": "The crystal's structure or ground state is in some doubt; see the notes after the results.", "values": {"sites": {"Au": {"isomer_shift_mm_per_s": null, "quadrupole_splitting_mm_per_s": -1.78, "Vzz_1e21_V_per_m2": -16.5, "asymmetry": 0.33, "Vzz_axis": "at 86° to its shortest bond (to F)", "contact_hyperfine_field_T": null}}}, "structure": {"cell": {"a": 6.585, "b": 6.96, "c": 6.498, "beta": 114.92}, "sites": [["Ag", "4e", 0.3605, 0.0683, 0.6674], ["Au", "2a", 0, 0, 0], ["F", "4e", 0.0001, 0.2212, 0.4792], ["F", "4e", 0.2704, 0.5222, 0.4498], ["F", "4e", 0.42, 0.1545, 0.3769]], "relaxed_in": "r²SCAN", "starting_structure": "a calculated one from the Alexandria database"}, "ground_state": {"method": "r²SCAN", "program": "dft", "energy_above_hull_meV_per_atom": 62, "magnetic_order": "ferromagnetic", "kind_of_order_is_decided_in_this_method": false}, "notes_on_the_results": {"notes": ["The parameters are for atoms at rest. Velocities are for the γ ray of 77.3 keV. The splitting has the sign of eQVzz, for the ground level's tabulated quadrupole moment Q of +547 mb (Stone, IAEA, INDC(NDS)-0833, 2021).", "At Au the isomer shift comes out as −0.84 mm/s.", "At Au the calculation gives a contact hyperfine field of +4.3 T, counted as positive along the crystal's net spin moment.", "By Löwdin's projections in the DFT code, Au's d orbitals hold 8.85 electrons, and dxy + dx²−y² − (dxz + dyz)/2 − dz² is −0.86, with z along the axis of Vzz. These counts move charge from anions to cations, so they compare only between sites with like neighbours, and to about 0.03 electron. A positive imbalance makes Vzz more positive, but uneven p orbitals, which aren't counted, often outweigh it.", "The isomer shift is against a source in Pt, from the density at the nucleus by a straight line that is fitted to the measured shifts of 12 sites. It misses those by nearly a fifth of their range, so the shift isn't given as a value.", "The remaining notes are on the crystal's structure and ground state.", "The magnetic order is undecided, since the lowest states are too close to rank with confidence."]}, "run_times": {"this_property": ["r²SCAN single point with electric field gradients (18 atoms, 720 k-points, spin-polarised): 3.0 min on 16 vCPUs (Intel Xeon).", "r²SCAN single point with electric field gradients on a coarser k-mesh as a check (18 atoms, 336 k-points, spin-polarised): 89 s on 16 vCPUs (Intel Xeon).", "r²SCAN single point (18 atoms, 384 k-points, spin-polarised): 1.7 min on 16 vCPUs (AMD EPYC).", "Together these used 98 vCPU-minutes."]}}